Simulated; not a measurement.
{"formula": "Ca3AsBr3", "space_group": "Pm-3m", "property": "Seebeck coefficient against doping and temperature", "of": {"carriers": "holes"}, "method": {"name": "Boltzmann equation at a constant relaxation time, on r²SCAN's bands with spin–orbit coupling and without rVV10", "program": "The DFT code and BoltzTraP2 26.3.1", "known_error": "In our only tests with gaps over 1 eV in r²SCAN, on three oxides and TiCoSb, whose gaps reach 2.2 eV, it fell short of all 14 measured coefficients, typically by a third."}, "notes": ["Each mass is that of one parabolic band with as many holes and the same conductivity or Seebeck coefficient.", "While one sign of carrier conducts, the coefficient depends on how the relaxation time changes with energy, and not on its length. The second set of values has scattering in proportion to the density of states, which in doped crystals missed measurements by more, nearly always falling short, and sometimes had the wrong sign.", "Doping only moves the Fermi level in the static crystal's bands, which is crude at 10²¹ per cm³. Phonon drag and polarons are left out, and whether the crystal can be so doped or so heated isn't calculated.", "The remaining notes are on the crystal's structure and ground state.", "The gap in r²SCAN+rVV10 is typically 20 to 30% too narrow, by our tests."], "caution": "Some of these results are doubtful; see the notes after them.", "values": {"net_doping_per_cm3": [1e+18, 1e+19, 1e+20, 1e+21], "seebeck_coefficient_microvolt_per_K": {"300 K": [457, 263, 102, 40], "600 K": [558, 362, 181, 77], "900 K": [629, 432, 245, 111]}, "seebeck_coefficient_with_scattering_by_density_of_states_microvolt_per_K": {"300 K": [403, 211, 57, 2], "600 K": [491, 294, 113, 7], "900 K": [547, 350, 160, 24]}, "conductivity_over_relaxation_time_1e18_per_ohm_m_s": {"300 K": [0.053, 0.53, 4.7, 30], "600 K": [0.046, 0.45, 4.2, 29], "900 K": [0.039, 0.39, 3.7, 27]}, "undoped_seebeck_coefficient_microvolt_per_K": {"900 K": -199}, "undoped_seebeck_coefficient_with_scattering_by_density_of_states_microvolt_per_K": {"900 K": 104}, "undoped_conductivity_over_relaxation_time_1e18_per_ohm_m_s": {"900 K": 6.5e-05}, "undoped_carriers_of_each_sign_per_cm3": {"900 K": 720000000000000.0}, "fermi_level_below_the_valence_band_top_eV": {"300 K": [-0.07, -0.01, 0.09, 0.32], "600 K": [-0.21, -0.08, 0.06, 0.31], "900 K": [-0.37, -0.19, 0.0, 0.28]}, "conductivity_mass_in_electron_masses": {"300 K": [0.53, 0.54, 0.6, 0.93], "600 K": [0.62, 0.62, 0.67, 0.97], "900 K": [0.72, 0.73, 0.77, 1.0]}, "seebeck_mass_in_electron_masses": {"300 K": [0.75, 0.76, 0.79, 1.3], "600 K": [0.83, 0.83, 0.88, 1.3], "900 K": [0.95, 0.96, 1.0, 1.4]}, "highest_power_factor_over_relaxation_time_1e10_W_per_m_K2_s": {"300 K": 5.1, "600 K": 17, "900 K": 34}, "doping_at_that_power_factor_per_cm3": {"300 K": 5e+19, "600 K": 1e+21, "900 K": 1e+21}, "seebeck_coefficient_at_that_power_factor_microvolt_per_K": {"300 K": 138, "600 K": 77, "900 K": 111}, "with_a_coefficient_of_at_least_100_microvolt_per_K": {"highest_power_factor_over_relaxation_time_1e10_W_per_m_K2_s": {"600 K": 16}, "doping_at_that_power_factor_per_cm3": {"600 K": 5e+20}, "seebeck_coefficient_at_that_power_factor_microvolt_per_K": {"600 K": 100}}, "gap_of_these_bands_eV": 1.9}, "structure": {"cell": {"a": 5.889}, "sites": [["Ca", "3c", 0, 0.5, 0.5], ["As", "1b", 0.5, 0.5, 0.5], ["Br", "3d", 0.5, 0, 0]], "relaxed_in": "r²SCAN+rVV10", "starting_structure": "a calculated one from the Materials Project"}, "ground_state": {"method": "r²SCAN+rVV10", "program": "dft", "energy_above_hull_meV_per_atom": 0, "magnetic_order": "none"}, "notes_on_the_results": {"notes": ["The bands have a gap of 1.90 eV, against a gap of 1.97 eV without spin–orbit coupling.", "Within 0.3 eV of their top, the valence bands have maxima at Γ (one valley, shared by 2 bands) and at Γ (one valley, 0.23 eV lower).", "The sums count the calculated bands' states within 1.2 eV of the band edges, with BoltzTraP2's limit on the Fermi function's argument (fd._FD_XMAX) set to 60. For the second set, our script finds the mean squared velocity at each energy in bins of 0.005 meV, on up to eight randomly shifted k-meshes.", "BoltzTraP2 interpolated the bands from 69 k-points that symmetry leaves distinct, and misses further points near the edges by about 1 meV. As a check, the sums were repeated with those further points in the interpolation, with other random shifts. That changes the given tables of Seebeck coefficients and conductivities by 2% or less, with a coefficient's size taken as at least 86 μV/K and at most 500.", "The undoped values hang on the gap, and the coefficient above all on the assumption that electrons and holes have the same relaxation time. At 900 K the two sets disagree even in its sign, so the bands alone don't settle it. At 900 K they hold only for a perfect crystal, since a real one's defects can outnumber so few carriers. At 300 and 600 K so few carriers cross the gap that they aren't given.", "The highest power factor is sought among the dopings of 10¹⁷ to 10²¹ per cm³ that give the coefficient the carriers' own sign, and leave the Fermi level within 0.5 eV of the gap. At 600 and 900 K it is still rising at one of those limits. At 600 K its coefficient is under 100 μV/K in size, so the carriers' own conduction of heat would leave a poor thermoelectric."]}, "run_times": {"this_property": ["r²SCAN single point, 2 runs (7 atoms): 6 s (54 k-points) and 9 s (256 k-points) on 4 vCPUs (AMD EPYC).", "r²SCAN single point with band energies, 2 runs (7 atoms, 54 k-points): 6 s (bands at 2 k-points) and 7 s (bands at 19 k-points) on 4 vCPUs (AMD EPYC).", "r²SCAN+SOC single point with band energies (7 atoms, 54 k-points, bands at 19 k-points): 21 s on 4 vCPUs (Intel Xeon).", "r²SCAN+SOC single point with band energies, 2 runs (7 atoms, 54 k-points): 6 s (bands at 28 k-points) and 10 s (bands at 46 k-points) on 16 vCPUs (AMD EPYC).", "BoltzTraP2, band interpolation and Boltzmann transport, 2 runs (7 atoms, 7 bands): 15 s (69 irreducible k-points) and 15 s (93 irreducible k-points) on 4 vCPUs (AMD EPYC).", "BoltzTraP2, band interpolation and search for valleys (7 atoms, 7 bands, 69 irreducible k-points): 2 s on 4 vCPUs (Intel Xeon).", "Together these used 9.7 vCPU-minutes."]}}